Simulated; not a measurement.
{"formula": "Li2MgTl", "space_group": "Fm-3m", "property": "plasma frequency and Fermi velocity", "method": {"name": "r²SCAN", "program": "The DFT code and BoltzTraP2 26.3.1", "known_error": "In our tests on 28 metals, its plasma frequencies missed the measured ones by 13% in the median and were mostly too high, most of all in the magnets Fe and FeSn, at 1.7 and 2.6 times the measured."}, "notes": ["BoltzTraP2 interpolated the bands from 104 irreducible k-points. The sums over the Fermi surface are at 300 K, without spin–orbit coupling. The plasma frequency is Drude's, unscreened. All electrons are taken to have one mean free path λ, which isn't calculated. Correlations that make electrons heavier are left out.", "The remaining notes are on the crystal's structure and ground state.", "A real form can lie above another if it is made at high pressure or temperature. DFT can also misrank two forms, as r²SCAN puts rutile above anatase, and hcp Co above bcc."], "structure": {"cell": {"a": 6.705}, "sites": [["Li", "8c", 0.25, 0.25, 0.25], ["Mg", "4a", 0, 0, 0], ["Tl", "4b", 0.5, 0.5, 0.5]], "relaxed_in": "r²SCAN", "starting_structure": "a measured one from the Crystallography Open Database"}, "values": {"plasma_frequency_eV": 6.81, "rms_fermi_velocity_1e5_m_per_s": 10.7, "resistivity_times_mean_free_path_1e-16_ohm_m2": 11.5}, "ground_state": {"method": "r²SCAN", "program": "dft", "energy_above_hull_meV_per_atom": 33, "magnetic_order": "none"}, "notes_on_the_results": {"notes": ["On their own k-mesh, these sums have 0.29 states per eV and atom at the Fermi level.", "The remaining notes are on the crystal's structure and ground state.", "The crystal lies 33 meV per atom above another structure of this formula, one built by analogy with a form of Li₂MgSi, in space group P-43m."]}, "run_times": {"this_property": ["r²SCAN single point with band energies, 3 runs (4 atoms, 9×9×9 k-mesh): from 5 s (bands at 45 k-points) to 10 s (bands at 320 k-points) on 4 vCPUs (AMD EPYC), summing to 21 s.", "BoltzTraP2, band interpolation and Boltzmann transport, 2 runs (4 atoms, 4 bands): 8 s (104 irreducible k-points) and 9 s (45 irreducible k-points) on 4 vCPUs (AMD EPYC).", "Together these used 2.5 vCPU-minutes."]}}